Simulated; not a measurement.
{"series": "dissociative adsorption, as the crystal changes (reaction: Si₂H₆(g) → SiH₃* + SiH₃*; face: (110); cover of the other sites: H; site: two bonded surface atoms)", "what_changes": "the crystal", "about": "These values are gathered from the members' own records, and the series may have further members that aren't given here. A pair of members is compared in the methods that have both. The methods disagree on it if two put it in opposite orders, each by more than any stated margin, and it's otherwise too close to tell if one is within that margin. Signs are counted likewise. A percentage is null where the mean size is within the margin. Agreement between methods doesn't show that they're right.", "quantities": [{"quantity": "the barrier from the lowest earlier minimum on the surface to the saddle, in eV", "methods_and_checks": ["Plane-wave PAW DFT on slabs in the DFT code, with no zero-point terms. A learned potential proposed the structures, r²SCAN+rVV10 converged them, and any other method is a single point on those. This sort of step missed our check against measurements. Against 3 measured activation energies of hydrides' and HCl's sticking on Si(001) and Ge(001), with zero-point terms added and the lowest of our mechanisms for each, r²SCAN+rVV10 was off by 0.33 eV on average (98% of their mean size), and too low in each. On the same structures the error was 0.26 eV (77%) in HSE06-D3(BJ), 0.21 eV (62%) in rev-vdW-DF2, 0.19 eV (57%) in RPBE. An apparent activation energy of sticking is only a rough measure of the saddle's energy from the gas. RPBE has no dispersion term, so can put a state that dispersion binds, as it does a large adsorbed molecule, far too high. The methods' agreement is therefore also counted without it. A value “on a cluster” is a hybrid's on the slab, corrected to the named method on a cluster that is cut from it, and so isn't independent of that hybrid's."], "members": [{"member": "Ge, at two bonded surface atoms (bare Ge and bare Ge)", "r²SCAN+rVV10": 0.78, "CCSD(T) on a cluster": 0.95, "HSE06-D3(BJ)": 0.79, "rev-vdW-DF2": 0.92, "RPBE": 0.99, "ωB97M-V on a cluster": 0.96}, {"member": "Si, at two bonded surface atoms (bare Si and bare Si)", "r²SCAN+rVV10": 0.36, "CCSD(T) on a cluster": 0.57, "HSE06-D3(BJ)": 0.39, "rev-vdW-DF2": 0.41, "RPBE": 0.45, "ωB97M-V on a cluster": 0.58}], "agreement": {"margin": 0.03, "all methods but CCSD(T) on a cluster and RPBE and ωB97M-V on a cluster": {"on_each_member's_sign": {"agree": 2, "disagree": 0}, "on_each_pair's_order": {"agree": 1, "disagree": 0}}, "all methods": {"on_each_member's_sign": {"agree": 2, "disagree": 0}, "on_each_pair's_order": {"agree": 1, "disagree": 0}}, "HSE06-D3(BJ) against r²SCAN+rVV10": {"on_each_member's_sign": {"agree": 2, "disagree": 0}, "on_each_pair's_order": {"agree": 1, "disagree": 0}, "mean_difference": 0.02, "mean_absolute_difference_as_percent_of_the_mean_size": 3.5, "mean_absolute_difference_in_changes_between_members_as_percent_of_their_mean_size": 4.8}, "rev-vdW-DF2 against r²SCAN+rVV10": {"on_each_member's_sign": {"agree": 2, "disagree": 0}, "on_each_pair's_order": {"agree": 1, "disagree": 0}, "mean_difference": 0.095, "mean_absolute_difference_as_percent_of_the_mean_size": 16.7, "mean_absolute_difference_in_changes_between_members_as_percent_of_their_mean_size": 21.4}, "CCSD(T) on a cluster against r²SCAN+rVV10": {"on_each_member's_sign": {"agree": 2, "disagree": 0}, "on_each_pair's_order": {"agree": 1, "disagree": 0}, "mean_difference": 0.19, "mean_absolute_difference_as_percent_of_the_mean_size": 33.3, "mean_absolute_difference_in_changes_between_members_as_percent_of_their_mean_size": 9.5}, "RPBE against r²SCAN+rVV10": {"on_each_member's_sign": {"agree": 2, "disagree": 0}, "on_each_pair's_order": {"agree": 1, "disagree": 0}, "mean_difference": 0.15, "mean_absolute_difference_as_percent_of_the_mean_size": 26.3, "mean_absolute_difference_in_changes_between_members_as_percent_of_their_mean_size": 28.6}, "ωB97M-V on a cluster against r²SCAN+rVV10": {"on_each_member's_sign": {"agree": 2, "disagree": 0}, "on_each_pair's_order": {"agree": 1, "disagree": 0}, "mean_difference": 0.2, "mean_absolute_difference_as_percent_of_the_mean_size": 35.1, "mean_absolute_difference_in_changes_between_members_as_percent_of_their_mean_size": 9.5}}}, {"quantity": "the largest rise on the whole way from the reactants to the products, any desorption included, in eV", "methods_and_checks": ["Plane-wave PAW DFT on slabs in the DFT code, with no zero-point terms. A learned potential proposed the structures, r²SCAN+rVV10 converged them, and any other method is a single point on those. This sort of step missed our check against measurements. Against 3 measured activation energies of hydrides' and HCl's sticking on Si(001) and Ge(001), with zero-point terms added and the lowest of our mechanisms for each, r²SCAN+rVV10 was off by 0.33 eV on average (98% of their mean size), and too low in each. On the same structures the error was 0.26 eV (77%) in HSE06-D3(BJ), 0.21 eV (62%) in rev-vdW-DF2, 0.19 eV (57%) in RPBE. An apparent activation energy of sticking is only a rough measure of the saddle's energy from the gas. RPBE has no dispersion term, so can put a state that dispersion binds, as it does a large adsorbed molecule, far too high. The methods' agreement is therefore also counted without it. A value “on a cluster” is a hybrid's on the slab, corrected to the named method on a cluster that is cut from it, and so isn't independent of that hybrid's."], "members": [{"member": "Ge, at two bonded surface atoms (bare Ge and bare Ge)", "r²SCAN+rVV10": 0.78, "CCSD(T) on a cluster": 0.95, "HSE06-D3(BJ)": 0.79, "rev-vdW-DF2": 0.92, "RPBE": 1.23, "ωB97M-V on a cluster": 0.96}, {"member": "Si, at two bonded surface atoms (bare Si and bare Si)", "r²SCAN+rVV10": 0.36, "CCSD(T) on a cluster": 0.57, "HSE06-D3(BJ)": 0.39, "rev-vdW-DF2": 0.41, "RPBE": 0.63, "ωB97M-V on a cluster": 0.58}], "agreement": {"margin": 0.03, "all methods but CCSD(T) on a cluster and RPBE and ωB97M-V on a cluster": {"on_each_member's_sign": {"agree": 2, "disagree": 0}, "on_each_pair's_order": {"agree": 1, "disagree": 0}}, "all methods": {"on_each_member's_sign": {"agree": 2, "disagree": 0}, "on_each_pair's_order": {"agree": 1, "disagree": 0}}, "HSE06-D3(BJ) against r²SCAN+rVV10": {"on_each_member's_sign": {"agree": 2, "disagree": 0}, "on_each_pair's_order": {"agree": 1, "disagree": 0}, "mean_difference": 0.02, "mean_absolute_difference_as_percent_of_the_mean_size": 3.5, "mean_absolute_difference_in_changes_between_members_as_percent_of_their_mean_size": 4.8}, "rev-vdW-DF2 against r²SCAN+rVV10": {"on_each_member's_sign": {"agree": 2, "disagree": 0}, "on_each_pair's_order": {"agree": 1, "disagree": 0}, "mean_difference": 0.095, "mean_absolute_difference_as_percent_of_the_mean_size": 16.7, "mean_absolute_difference_in_changes_between_members_as_percent_of_their_mean_size": 21.4}, "CCSD(T) on a cluster against r²SCAN+rVV10": {"on_each_member's_sign": {"agree": 2, "disagree": 0}, "on_each_pair's_order": {"agree": 1, "disagree": 0}, "mean_difference": 0.19, "mean_absolute_difference_as_percent_of_the_mean_size": 33.3, "mean_absolute_difference_in_changes_between_members_as_percent_of_their_mean_size": 9.5}, "RPBE against r²SCAN+rVV10": {"on_each_member's_sign": {"agree": 2, "disagree": 0}, "on_each_pair's_order": {"agree": 1, "disagree": 0}, "mean_difference": 0.36, "mean_absolute_difference_as_percent_of_the_mean_size": 63.2, "mean_absolute_difference_in_changes_between_members_as_percent_of_their_mean_size": 42.9}, "ωB97M-V on a cluster against r²SCAN+rVV10": {"on_each_member's_sign": {"agree": 2, "disagree": 0}, "on_each_pair's_order": {"agree": 1, "disagree": 0}, "mean_difference": 0.2, "mean_absolute_difference_as_percent_of_the_mean_size": 35.1, "mean_absolute_difference_in_changes_between_members_as_percent_of_their_mean_size": 9.5}}}, {"quantity": "the saddle's energy from the gas, in eV", "methods_and_checks": ["Plane-wave PAW DFT on slabs in the DFT code, with no zero-point terms. A learned potential proposed the structures, r²SCAN+rVV10 converged them, and any other method is a single point on those. This sort of step missed our check against measurements. Against 3 measured activation energies of hydrides' and HCl's sticking on Si(001) and Ge(001), with zero-point terms added and the lowest of our mechanisms for each, r²SCAN+rVV10 was off by 0.33 eV on average (98% of their mean size), and too low in each. On the same structures the error was 0.26 eV (77%) in HSE06-D3(BJ), 0.21 eV (62%) in rev-vdW-DF2, 0.19 eV (57%) in RPBE. An apparent activation energy of sticking is only a rough measure of the saddle's energy from the gas. RPBE has no dispersion term, so can put a state that dispersion binds, as it does a large adsorbed molecule, far too high. The methods' agreement is therefore also counted without it. A value “on a cluster” is a hybrid's on the slab, corrected to the named method on a cluster that is cut from it, and so isn't independent of that hybrid's."], "members": [{"member": "Ge, at two bonded surface atoms (bare Ge and bare Ge)", "r²SCAN+rVV10": 0.39, "CCSD(T) on a cluster": 0.5, "HSE06-D3(BJ)": 0.21, "rev-vdW-DF2": 0.58, "RPBE": 1.23, "ωB97M-V on a cluster": 0.46}, {"member": "Si, at two bonded surface atoms (bare Si and bare Si)", "r²SCAN+rVV10": -0.11, "CCSD(T) on a cluster": 0.11, "HSE06-D3(BJ)": -0.24, "rev-vdW-DF2": -0.04, "RPBE": 0.63, "ωB97M-V on a cluster": 0.04}], "agreement": {"margin": 0.03, "all methods but CCSD(T) on a cluster and RPBE and ωB97M-V on a cluster": {"on_each_member's_sign": {"agree": 2, "disagree": 0}, "on_each_pair's_order": {"agree": 1, "disagree": 0}}, "all methods": {"on_each_member's_sign": {"agree": 1, "disagree": 1}, "on_each_pair's_order": {"agree": 1, "disagree": 0}}, "HSE06-D3(BJ) against r²SCAN+rVV10": {"on_each_member's_sign": {"agree": 2, "disagree": 0}, "on_each_pair's_order": {"agree": 1, "disagree": 0}, "mean_difference": -0.155, "mean_absolute_difference_as_percent_of_the_mean_size": 62.0, "mean_absolute_difference_in_changes_between_members_as_percent_of_their_mean_size": 10.0}, "rev-vdW-DF2 against r²SCAN+rVV10": {"on_each_member's_sign": {"agree": 2, "disagree": 0}, "on_each_pair's_order": {"agree": 1, "disagree": 0}, "mean_difference": 0.13, "mean_absolute_difference_as_percent_of_the_mean_size": 52.0, "mean_absolute_difference_in_changes_between_members_as_percent_of_their_mean_size": 24.0}, "CCSD(T) on a cluster against r²SCAN+rVV10": {"on_each_member's_sign": {"agree": 1, "disagree": 1}, "on_each_pair's_order": {"agree": 1, "disagree": 0}, "mean_difference": 0.165, "mean_absolute_difference_as_percent_of_the_mean_size": 66.0, "mean_absolute_difference_in_changes_between_members_as_percent_of_their_mean_size": 22.0}, "RPBE against r²SCAN+rVV10": {"on_each_member's_sign": {"agree": 1, "disagree": 1}, "on_each_pair's_order": {"agree": 1, "disagree": 0}, "mean_difference": 0.79, "mean_absolute_difference_as_percent_of_the_mean_size": 316.0, "mean_absolute_difference_in_changes_between_members_as_percent_of_their_mean_size": 20.0}, "ωB97M-V on a cluster against r²SCAN+rVV10": {"on_each_member's_sign": {"agree": 1, "disagree": 1}, "on_each_pair's_order": {"agree": 1, "disagree": 0}, "mean_difference": 0.11, "mean_absolute_difference_as_percent_of_the_mean_size": 44.0, "mean_absolute_difference_in_changes_between_members_as_percent_of_their_mean_size": 16.0}}}, {"quantity": "the adsorption energy, in eV", "methods_and_checks": ["Plane-wave PAW DFT on slabs in the DFT code, with no zero-point terms. A learned potential proposed the structures, r²SCAN+rVV10 converged them, and any other method is a single point on those. This sort of step missed our check against measurements. Against 3 measured activation energies of hydrides' and HCl's sticking on Si(001) and Ge(001), with zero-point terms added and the lowest of our mechanisms for each, r²SCAN+rVV10 was off by 0.33 eV on average (98% of their mean size), and too low in each. On the same structures the error was 0.26 eV (77%) in HSE06-D3(BJ), 0.21 eV (62%) in rev-vdW-DF2, 0.19 eV (57%) in RPBE. An apparent activation energy of sticking is only a rough measure of the saddle's energy from the gas. RPBE has no dispersion term, so can put a state that dispersion binds, as it does a large adsorbed molecule, far too high. The methods' agreement is therefore also counted without it. A value “on a cluster” is a hybrid's on the slab, corrected to the named method on a cluster that is cut from it, and so isn't independent of that hybrid's."], "members": [{"member": "Ge, at two bonded surface atoms (bare Ge and bare Ge)", "r²SCAN+rVV10": -0.39, "CCSD(T) on a cluster": -0.46, "HSE06-D3(BJ)": -0.58, "rev-vdW-DF2": -0.35, "RPBE": 0.25, "ωB97M-V on a cluster": -0.5}, {"member": "Si, at two bonded surface atoms (bare Si and bare Si)", "r²SCAN+rVV10": -0.47, "CCSD(T) on a cluster": -0.45, "HSE06-D3(BJ)": -0.63, "rev-vdW-DF2": -0.45, "RPBE": 0.19, "ωB97M-V on a cluster": -0.54}], "agreement": {"margin": 0.03, "all methods but CCSD(T) on a cluster and RPBE and ωB97M-V on a cluster": {"on_each_member's_sign": {"agree": 2, "disagree": 0}, "on_each_pair's_order": {"agree": 1, "disagree": 0}}, "all methods": {"on_each_member's_sign": {"agree": 0, "disagree": 2}, "on_each_pair's_order": {"agree": 0, "disagree": 0, "too_close_to_tell": 1}}, "HSE06-D3(BJ) against r²SCAN+rVV10": {"on_each_member's_sign": {"agree": 2, "disagree": 0}, "on_each_pair's_order": {"agree": 1, "disagree": 0}, "mean_difference": -0.175, "mean_absolute_difference_as_percent_of_the_mean_size": 40.7, "mean_absolute_difference_in_changes_between_members_as_percent_of_their_mean_size": 37.5}, "rev-vdW-DF2 against r²SCAN+rVV10": {"on_each_member's_sign": {"agree": 2, "disagree": 0}, "on_each_pair's_order": {"agree": 1, "disagree": 0}, "mean_difference": 0.03, "mean_absolute_difference_as_percent_of_the_mean_size": 7.0, "mean_absolute_difference_in_changes_between_members_as_percent_of_their_mean_size": 25.0}, "CCSD(T) on a cluster against r²SCAN+rVV10": {"on_each_member's_sign": {"agree": 2, "disagree": 0}, "on_each_pair's_order": {"agree": 0, "disagree": 0, "too_close_to_tell": 1}, "mean_difference": -0.025, "mean_absolute_difference_as_percent_of_the_mean_size": 10.5, "mean_absolute_difference_in_changes_between_members_as_percent_of_their_mean_size": 112.5}, "RPBE against r²SCAN+rVV10": {"on_each_member's_sign": {"agree": 0, "disagree": 2}, "on_each_pair's_order": {"agree": 1, "disagree": 0}, "mean_difference": 0.65, "mean_absolute_difference_as_percent_of_the_mean_size": 151.2, "mean_absolute_difference_in_changes_between_members_as_percent_of_their_mean_size": 25.0}, "ωB97M-V on a cluster against r²SCAN+rVV10": {"on_each_member's_sign": {"agree": 2, "disagree": 0}, "on_each_pair's_order": {"agree": 1, "disagree": 0}, "mean_difference": -0.09, "mean_absolute_difference_as_percent_of_the_mean_size": 20.9, "mean_absolute_difference_in_changes_between_members_as_percent_of_their_mean_size": 50.0}}}, {"quantity": "the reaction energy, in eV", "methods_and_checks": ["Plane-wave PAW DFT on slabs in the DFT code, with no zero-point terms. A learned potential proposed the structures, r²SCAN+rVV10 converged them, and any other method is a single point on those. This sort of step missed our check against measurements. Against 3 measured activation energies of hydrides' and HCl's sticking on Si(001) and Ge(001), with zero-point terms added and the lowest of our mechanisms for each, r²SCAN+rVV10 was off by 0.33 eV on average (98% of their mean size), and too low in each. On the same structures the error was 0.26 eV (77%) in HSE06-D3(BJ), 0.21 eV (62%) in rev-vdW-DF2, 0.19 eV (57%) in RPBE. An apparent activation energy of sticking is only a rough measure of the saddle's energy from the gas. RPBE has no dispersion term, so can put a state that dispersion binds, as it does a large adsorbed molecule, far too high. The methods' agreement is therefore also counted without it. A value “on a cluster” is a hybrid's on the slab, corrected to the named method on a cluster that is cut from it, and so isn't independent of that hybrid's."], "members": [{"member": "Ge, at two bonded surface atoms (bare Ge and bare Ge)", "r²SCAN+rVV10": -1.99, "CCSD(T) on a cluster": -2.2, "HSE06-D3(BJ)": -2.22, "rev-vdW-DF2": -1.57, "RPBE": -0.78, "ωB97M-V on a cluster": -2.18}, {"member": "Si, at two bonded surface atoms (bare Si and bare Si)", "r²SCAN+rVV10": -2.56, "CCSD(T) on a cluster": -2.66, "HSE06-D3(BJ)": -2.76, "rev-vdW-DF2": -2.34, "RPBE": -1.51, "ωB97M-V on a cluster": -2.66}], "agreement": {"margin": 0.03, "all methods but CCSD(T) on a cluster and RPBE and ωB97M-V on a cluster": {"on_each_member's_sign": {"agree": 2, "disagree": 0}, "on_each_pair's_order": {"agree": 1, "disagree": 0}}, "all methods": {"on_each_member's_sign": {"agree": 2, "disagree": 0}, "on_each_pair's_order": {"agree": 1, "disagree": 0}}, "HSE06-D3(BJ) against r²SCAN+rVV10": {"on_each_member's_sign": {"agree": 2, "disagree": 0}, "on_each_pair's_order": {"agree": 1, "disagree": 0}, "mean_difference": -0.215, "mean_absolute_difference_as_percent_of_the_mean_size": 9.5, "mean_absolute_difference_in_changes_between_members_as_percent_of_their_mean_size": 5.3}, "rev-vdW-DF2 against r²SCAN+rVV10": {"on_each_member's_sign": {"agree": 2, "disagree": 0}, "on_each_pair's_order": {"agree": 1, "disagree": 0}, "mean_difference": 0.32, "mean_absolute_difference_as_percent_of_the_mean_size": 14.1, "mean_absolute_difference_in_changes_between_members_as_percent_of_their_mean_size": 35.1}, "CCSD(T) on a cluster against r²SCAN+rVV10": {"on_each_member's_sign": {"agree": 2, "disagree": 0}, "on_each_pair's_order": {"agree": 1, "disagree": 0}, "mean_difference": -0.155, "mean_absolute_difference_as_percent_of_the_mean_size": 6.8, "mean_absolute_difference_in_changes_between_members_as_percent_of_their_mean_size": 19.3}, "RPBE against r²SCAN+rVV10": {"on_each_member's_sign": {"agree": 2, "disagree": 0}, "on_each_pair's_order": {"agree": 1, "disagree": 0}, "mean_difference": 1.13, "mean_absolute_difference_as_percent_of_the_mean_size": 49.7, "mean_absolute_difference_in_changes_between_members_as_percent_of_their_mean_size": 28.1}, "ωB97M-V on a cluster against r²SCAN+rVV10": {"on_each_member's_sign": {"agree": 2, "disagree": 0}, "on_each_pair's_order": {"agree": 1, "disagree": 0}, "mean_difference": -0.145, "mean_absolute_difference_as_percent_of_the_mean_size": 6.4, "mean_absolute_difference_in_changes_between_members_as_percent_of_their_mean_size": 15.8}}}]}